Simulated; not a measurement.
{"formula": "ScPt2Sn", "space_group": "Fm-3m", "property": "vacancy", "of": {"defect": "Pt vacancy", "charge": 0}, "method": {"name": "r²SCAN supercell, relaxed in a fixed cell", "program": "dft", "known_error": "In 25 pure metals the vacancy's energy was 0.3 eV from the measured one on average and up to 1.1 eV off; no alloy or metallic compound was checked, and of magnetic compounds only two oxides, whose O vacancies were 0.3 and 0.9 eV too high."}, "notes": ["The values leave out spin–orbit coupling.", "The remaining notes are on the crystal's structure and ground state.", "A real form can lie above another if it is made at high pressure or temperature. DFT can also misrank two forms, as r²SCAN puts rutile above anatase, and hcp Co above bcc."], "caution": "The crystal's structure or ground state is in some doubt; see the notes after the results.", "values": {"formation_energy_with_its_atom_put_in_its_element_eV": null, "element_as": null, "change_of_net_moment_muB": null}, "structure": {"cell": {"a": 6.569}, "sites": [["Sc", "4a", 0, 0, 0], ["Pt", "8c", 0.25, 0.25, 0.25], ["Sn", "4b", 0.5, 0.5, 0.5]], "relaxed_in": "r²SCAN", "starting_structure": "a measured one from the Crystallography Open Database"}, "ground_state": {"method": "r²SCAN", "program": "dft", "energy_above_hull_meV_per_atom": 97, "magnetic_order": "none"}, "notes_on_the_results": {"notes": ["Its energy isn't settled. The crystal itself has a lower form, into which the defect lets it relax. With the atom put back, the supercell of 48 atoms relaxes to 12 meV per atom under the crystal, or 0.56 eV in all. There Pt has moved furthest, by 0.50 Å, and to within 0.1 Å the space group is C2. In a supercell of 48 atoms that repeats every 9.3 Å, the calculation gave 0.35 eV for the vacancy, against fcc Pt (space group Fm-3m). The vacancy is set against the supercell relaxed without it, which lies 0.56 eV under the undistorted crystal. A lone vacancy's energy in this crystal may be very different, so nothing here counts as a value. A learned potential (PET-OMat) finds the crystal itself ready to distort, as DFT does, so DFT started from the undistorted crystal. Other minima weren't looked for, and one may be lower.", "The remaining notes are on the crystal's structure and ground state.", "Another structure of this formula, one built by analogy with a form of YPt₂Sn, in space group P6_3/mmc, lies 81 meV per atom below the crystal."]}, "run_times": {"this_property": ["The learned potential PET-OMat, relaxations of a supercell with a vacancy (47 atoms, 1 defect position): 27 s on 16 vCPUs (AMD EPYC).", "r²SCAN relaxation in a fixed cell, 2 runs (18 k-points): 2.6 min (48 atoms, 6 steps) and 3.0 min (47 atoms, 9 steps) on 4 vCPUs.", "r²SCAN single point, 3 runs: from 3 s (4 atoms, 6×6×6 k-mesh) to 1.8 min (47 atoms, 18 k-points, spin-polarised) on 4 vCPUs (Intel Xeon 6975P-C), summing to 2.8 min.", "r²SCAN single point, 3 runs: from 39 s (47 atoms, 18 k-points, spin-polarised) to 4.9 min (48 atoms, 192 k-points) on 16 vCPUs, summing to 7.7 min.", "Together these used 2.7 vCPU-hours.", "Its runs, timed or not, include those on the perfect crystal, but not any shared ones behind its element's energy."]}}